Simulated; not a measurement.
{"formula": "La2SbTe", "space_group": "Pmmn", "property": "Mössbauer parameters", "of": {"nucleus": "121Sb"}, "method": {"name": "r²SCAN+rVV10", "program": "dft", "known_error": "In our tests its isomer shifts missed 16 measured ones by 0.5 mm/s on average, and its quadrupole couplings missed 83 measured ones of various elements, three of them Sb's, by 10% in the median."}, "notes": ["The parameters are for atoms at rest. Velocities are for the γ ray of 37.13 keV. The coupling is eQVzz, for the ground level's tabulated quadrupole moment Q of −543 mb (Stone, IAEA, INDC(NDS)-0833, 2021).", "The isomer shift is against InSb, from the density at the nucleus by a straight line that is fitted to the measured shifts of 16 sites. In our tests that line put InSb itself at +0.47 mm/s, and not at zero. How well it ranks similar crystals hasn't been tested.", "Spin–orbit coupling is left out, which can move the gradients at and beside Sb and Te. In our tests it moved some heavy elements' by next to nothing, and Bi's in Bi₂Se₃ by over half."], "caution": "Some of these results are doubtful; see the notes after them.", "values": {"sites": {"Sb": {"isomer_shift_mm_per_s": 1.18, "quadrupole_coupling_mm_per_s": -0.98, "Vzz_1e21_V_per_m2": 2.24, "asymmetry": 0.69, "Vzz_axis": "along b (towards a neighbouring La)"}}}, "structure": {"origin_choice": 2, "cell": {"a": 4.595, "b": 6.493, "c": 9.192}, "sites": [["La", "2a", 0.25, 0.25, 0.1184], ["La", "2a", 0.25, 0.25, 0.6318], ["Sb", "2b", 0.25, 0.75, 0.1269], ["Te", "2b", 0.25, 0.75, 0.624]], "relaxed_in": "r²SCAN+rVV10", "starting_structure": "a calculated one from the Alexandria database"}, "ground_state": {"method": "r²SCAN+rVV10", "program": "dft", "energy_above_hull_meV_per_atom": 0, "magnetic_order": "none"}, "notes_on_the_results": {"notes": ["At Sb, a coarser mesh of k-points changes the quadrupole coupling by 0.11 mm/s.", "By Löwdin's projections, Sb's valence shell holds 1.52 s and 3.89 p electrons, of which the p orbital along the axis of Vzz holds 1.29 electrons, and the two across it 1.30 each on average. These counts move charge from anions to cations, so they compare only between sites with like neighbours, and to about 0.03 electron. In our tests an imbalance of under 0.2 electron followed the gradient poorly. In a few test crystals an s electron was worth about −19 mm/s of shift, and a p electron +1."]}, "run_times": {"this_property": ["r²SCAN+rVV10 single point with electric field gradients, 2 runs (8 atoms): 18 s (1,404 k-points) and 25 s (700 k-points) on 16 vCPUs.", "r²SCAN+rVV10 single point (8 atoms, 320 k-points): 22 s on 16 vCPUs (Intel Xeon).", "Together these used 17 vCPU-minutes."]}}